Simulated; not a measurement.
{"formula": "Ni3Pd3Se8", "space_group": "R-3m", "property": "magnetic ground state among collinear orders", "method": {"name": "r²SCAN", "program": "dft", "known_error": "On metals of V to Ni other than oxides and halides in our tests, it told rightly whether a magnet has a net moment or is an antiferromagnet in 82 of 96, made strong magnets' net moments 14% too large on average, and gave moments to 13 of 22 that have no magnetic order. Its competing phases and elements may have used any of our builds. Put on one zero, their energies agreed within 0.13 meV per atom in nine of ten, but about one magnetic run in fifty ended in another state."}, "notes": ["The moments are spins alone, and a site's is that within a sphere whose radius is about 0.4 of its atom's shortest bond.", "A label such as Ni1 counts that element's sites, in the structure's order.", "The polarisation is averaged over about 0.1 eV.", "Moments that are too large can reverse the polarisation's sign, as they do in iron.", "In our tests r²SCAN made most magnetic metals' net moments too large, a few by over half. A weak moment can be several times too large, and even a large one may not be real.", "Without a U, r²SCAN can turn an insulating sulfide or selenide with moments into a metal, as r²SCAN did GaV₄S₈ in our tests, though most such metals had no gap in HSE06 either."], "caution": "Some of these results are doubtful; see the notes after them.", "values": {"magnetic_order": "ferrimagnetic", "kind_of_order_is_decided_in_this_method": false, "net_moment_μB_per_formula_unit": 0.43, "magnetisation_T": 0.019, "site_moments_μB": {"Ni1": 0.82, "Ni2": -0.27, "Pd": 0.05}, "spin_polarisation_at_fermi_level_percent": 23, "list_of_orders": [{"order": "the ground state's order (spins opposed in all of the Ni1–Ni2 pairs at 4.26 Å, none of the Ni2–Ni2 pairs at 4.38 Å and none of the Ni1–Ni1 pairs at 7.23 Å)", "energy_meV_per_magnetic_atom": 0}, {"order": "spins opposed in all of the Ni1–Ni2 pairs at 4.26 Å, all of the Ni2–Ni2 pairs at 4.38 Å and all of the Ni1–Ni1 pairs at 7.23 Å", "energy_meV_per_magnetic_atom": 3.1}, {"order": "spins opposed in 1/3 of the Ni1–Ni1 pairs at 7.23 Å (0.6 μB on only 1/3 of the Ni)", "energy_meV_per_magnetic_atom": 45}]}, "structure": {"cell": {"a": 7.255, "c": 17.665}, "sites": [["Ni", "3a", 0, 0, 0], ["Ni", "6c", 0, 0, 0.376], ["Pd", "9d", 0.5, 0, 0.5], ["Se", "6c", 0, 0, 0.2462], ["Se", "18h", 0.1578, 0.8422, 0.0818]], "relaxed_in": "r²SCAN", "starting_structure": "a calculated one from the Alexandria database"}, "ground_state": {"method": "r²SCAN", "program": "dft", "energy_above_hull_meV_per_atom": 32}, "notes_on_the_results": {"notes": ["By their coarse meshes of k-points, the list's energies can be several meV off.", "The magnetic order is undecided, since the lowest states are too close to rank with confidence. One of them has opposed spins and no net moment, and the values are for another.", "No state is clearly lower than this one, of those found from 15 collinear starts. The list's distances and energies, per magnetic atom, are from rougher runs with fewer k-points, on the structure relaxed from parallel spins. With the full k-points, and relaxed only where that promised a gain, the best other state (spins opposed in all of the Ni1–Ni2 pairs at 4.26 Å, all of Ni2–Ni2 at 4.38 Å and all of Ni1–Ni1 at 7.23 Å) lies 0.4 meV per magnetic atom lower. That is so slight that the state that parallel spins led to is shown by convention. The list leaves out further states, from +50 up. The atoms that count as magnetic here are 1/3 of the Ni."]}}